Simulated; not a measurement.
{"material": "TiGa₃ on Cd₂SeTe(110)", "family": "metallic compounds on III–V and II–VI semiconductors", "design": {"semiconductor": "Cd2SeTe", "face": "(110)", "contact": "TiGa3"}, "name": "TiGa₃ on Cd₂SeTe(110)", "semiconductor": "Cd2SeTe", "semiconductor_face": "(110)", "contact": "TiGa3", "contact_structure": "relaxed from COD 1533859", "contact_space_group": "I4/mmm", "spin": "none, so any magnetic order is left out", "terminating_element": null, "segregated_element": null, "method": "Periodic cells of alternating semiconductor and contact, each with two interfaces and its own orientation of the contact, which takes the strain. The learned potential PET-MAD chose each cell's endings and arrangement. Our DFT code then relaxed all but the semiconductor's middle in r²SCAN (PAW, 480 eV). A barrier joins r²SCAN's Fermi level to the bulk's HSE06 band edges through the electrostatic potential in that middle, with spin–orbit coupling in the valence edge. It and the interface energy are means of the cell's two interfaces. The interface energy is against the bulk semiconductor and the strained contact, whose strain energy is the learned potential's, at the chemical potentials given, which are in the middle of any range that is left free, and against the pure element for any added atoms. That with no reservoir has each cell at the potentials that favour it least, of those that the two crystals allow with the difference between the two mixed elements held as given. A relaxation has settled once its forces are under 0.12 eV/Å and the next step promises under 0.03 eV, or once they are under 0.35 eV/Å and two steps have gained under 0.03 eV.", "check_against_measurements": {"summary": "This method failed its comparison with measurements on such contacts. Against 47 published barriers of cleanly laid contacts on III–V crystals, nearly all pure metals and two on an antimony-covered face, it was 0.30 eV off (root mean square), and 0.19 eV too low on average. The difference between two contacts on one crystal was 0.22 eV off, which is worse than the 0.17 eV of predicting none, though the difference between two semiconductors under one metal did beat that. These compounds, the ordered alloys and interface energies are unchecked. So these values are this method's, and aren't known to be a real contact's.", "properties": {}}, "notes": ["with one cell, the barrier is that of the arrangement found, and another search could give a different one", "every interface is clean and at 0 K; the search lets the outer 3 to 4 Å of each crystal mix, which for a reactive metal can take up most or all of the contact, as that may be only 11 Å thick", "the search is short and can miss the lowest arrangement, and the barriers have no image lowering or band bending", "the k-mesh is shifted to leave out the zone's centre, so states at a band's very edge aren't sampled; a negative barrier means that the Fermi level lies in the band, and its size is rough", "VASP supplied the band edges' small steps from the k-mesh to the true extrema, and the spin–orbit shift", "the two mixed elements' chemical potentials differ as the energies of formation of CdSe and CdTe do, or as nearly as the contact allows", "Cd₂SeTe is an ordered crystal, which stands for the alloy with equal parts", "a parent compound's calculated gap is 0.2 to 0.4 eV too narrow, so this crystal's is probably narrower than the real alloy's", "the comparison with measurements above has no II–VI crystal; in a separate one, electron barriers on ZnS, ZnTe and CdTe were nearly 0.4 eV too low"], "caution": "Some of these results are doubtful; see the notes after them.", "electron_barrier_eV": -0.19, "hole_barrier_eV": 1.29, "hse06_band_gap_eV": 1.1, "interface_energy_J_per_m2": 0.96, "interface_energy_with_no_reservoir_J_per_m2": 1.49, "values_are": "means over the cells", "cells_without_a_result": 0, "barrier_standard_error_eV": 0.23, "barrier_standard_error_is": "from the difference between a cell's two interfaces", "chemical_potentials_against_the_elements_eV": {"Cd": -0.55, "Se": -0.95, "Te": -0.55, "Ti": -0.8, "Ga": -0.27}, "cells": [{"contact_face": "(001)", "contact_strains_percent": [3.2, -2.5], "area_angstrom2": 85.4, "formula": "Cd34Ga59Se20Te18Ti24", "electron_barrier_eV": -0.19, "hole_barrier_eV": 1.29, "interface_energy_J_per_m2": 0.96, "rough_electron_barriers_at_the_semiconductors_upper_and_lower_faces_from_the_field_in_its_middle_eV": [0.04, -0.42], "k_mesh": [4, 2, 1], "largest_force_eV_per_angstrom": 0.081, "relaxation_settled": true, "thickest_mixed_layer_angstrom": 1.1, "contact_atoms": 83, "contact_atoms_over_3.6_angstrom_from_the_semiconductors": 57, "structure_from_the_learned_potential": {"lattice_angstrom": [[4.501, 6.324, 0.0], [-9.002, 6.324, 0.0], [0.351, -3.883, 42.571]], "species": ["Ga", "Ga", "Ga", "Ga", "Ga", "Ga", "Ga", "Ga", "Ga", "Ga", "Ga", "Ga", "Ga", "Ti", "Ga", "Ti", "Ga", "Ti", "Ti", "Ga", "Ti", "Ti", "Ga", "Se", "Se", "Se", "Cd", "Cd", "Cd", "Se", "Te", "Te", "Cd", "Cd", "Te", "Cd", "Se", "Cd", "Se", "Cd", "Se", "Cd", "Cd", "Te", "Cd", "Te", "Cd", "Te", "Se", "Cd", "Se", "Cd", "Se", "Cd", "Cd", "Te", "Cd", "Te", "Cd", "Te", "Se", "Cd", "Se", "Cd", "Se", "Cd", "Cd", "Te", "Cd", "Te", "Cd", "Te", "Se", "Cd", "Se", "Cd", "Se", "Cd", "Cd", "Cd", "Te", "Te", "Te", "Cd", "Cd", "Se", "Cd", "Se", "Cd", "Se", "Cd", "Se", "Te", "Ga", "Te", "Te", "Ga", "Ga", "Ti", "Ti", "Ti", "Ti", "Ti", "Ga", "Ga", "Ti", "Ga", "Ga", "Ga", "Ga", "Ga", "Ga", "Ga", "Ga", "Ga", "Ga", "Ga", "Ga", "Ga", "Ti", "Ti", "Ti", "Ti", "Ti", "Ti", "Ga", "Ga", "Ga", "Ga", "Ga", "Ga", "Ga", "Ga", "Ga", "Ga", "Ga", "Ga", "Ga", "Ga", "Ga", "Ga", "Ga", "Ga", "Ti", "Ti", "Ti", "Ti", "Ti", "Ti", "Ga", "Ga", "Ga", "Ga", "Ga", "Ga"], "cartesian_positions_angstrom": [[-4.706, 7.068, -16.04], [-5.012, 9.687, -16.018], [-4.303, 4.454, -16.019], [-2.11, 7.678, -16.004], [0.57, 8.155, -15.992], [-7.322, 6.582, -16.004], [-1.294, 2.326, -15.983], [-2.412, 10.3, -15.975], [-1.68, 4.987, -15.945], [0.968, 5.505, -15.933], [3.592, 6.046, -15.937], [1.314, 2.867, -15.931], [-0.657, 6.747, -13.907], [-6.212, 7.891, -13.913], [2.661, 4.342, -13.886], [-0.904, 9.386, -13.877], [-2.736, 3.332, -13.869], [-3.306, 5.982, -13.854], [2.026, 6.976, -13.777], [-3.576, 8.693, -13.741], [-3.695, 11.502, -13.741], [-0.112, 4.101, -13.63], [0.131, 1.412, -13.549], [-5.708, 5.566, -12.982], [-2.056, 4.984, -11.908], [1.191, 5.529, -11.74], [-6.439, 9.311, -11.437], [0.672, 8.824, -11.463], [-2.165, 9.194, -11.301], [-4.222, 10.956, -11.191], [-2.188, 1.778, -9.211], [-6.831, 7.976, -8.999], [-4.553, 12.54, -9.102], [0.23, 6.206, -9.037], [-2.186, 7.734, -8.906], [-4.592, 6.52, -8.391], [-4.525, 4.608, -6.659], [-2.345, 9.569, -6.753], [-4.522, 11.118, -6.805], [2.252, 3.313, -6.698], [0.02, 4.763, -6.799], [-2.192, 3.217, -6.787], [-4.501, 6.213, -4.5], [-2.25, 7.905, -4.5], [-4.501, 12.537, -4.5], [-6.751, 7.905, -4.5], [0.0, 6.213, -4.5], [2.25, 7.905, -4.5], [-4.501, 4.744, -2.25], [-2.25, 9.598, -2.25], [-4.501, 11.068, -2.25], [2.25, 3.273, -2.25], [0.0, 4.744, -2.25], [-2.25, 3.273, -2.25], [-4.501, 6.213, 0.0], [-2.25, 7.905, 0.0], [-4.501, 12.537, 0.0], [-6.751, 7.905, 0.0], [0.0, 6.213, 0.0], [2.25, 7.905, 0.0], [-4.501, 4.744, 2.25], [-2.25, 9.598, 2.25], [-4.501, 11.068, 2.25], [2.25, 3.273, 2.25], [0.0, 4.744, 2.25], [-2.25, 3.273, 2.25], [-4.501, 6.213, 4.5], [-2.25, 7.905, 4.5], [-4.501, 12.537, 4.5], [-6.751, 7.905, 4.5], [0.0, 6.213, 4.5], [2.25, 7.905, 4.5], [-4.472, 4.672, 6.676], [-2.286, 9.596, 6.761], [-4.542, 11.079, 6.815], [2.23, 3.252, 6.771], [0.011, 4.766, 6.717], [-2.191, 3.237, 6.761], [0.002, 6.456, 8.782], [-4.486, 6.168, 8.856], [-6.798, 7.775, 8.953], [-2.149, 1.629, 9.094], [-2.311, 8.0, 9.071], [-4.531, 12.385, 9.2], [-2.242, 3.784, 10.878], [0.235, 4.855, 10.904], [2.194, 3.064, 11.208], [-4.491, 5.038, 11.208], [-1.839, 9.527, 11.459], [-4.51, 10.808, 11.502], [0.81, 6.157, 13.195], [-1.603, 7.483, 13.222], [-7.635, 7.81, 13.52], [3.535, 5.299, 13.624], [-1.849, 3.657, 13.748], [-5.876, 4.351, 14.652], [-6.457, 9.526, 15.486], [-3.644, 7.474, 15.515], [-1.048, 7.982, 15.595], [-0.149, 2.653, 15.675], [2.109, 5.784, 15.744], [-3.318, 4.8, 15.766], [-6.168, 6.858, 15.771], [-2.881, 2.062, 15.768], [-0.531, 5.328, 15.785], [-3.865, 10.099, 15.81], [-8.807, 6.362, 15.884], [0.95, 4.238, 17.859], [-1.717, 3.733, 17.855], [-2.447, 9.019, 17.861], [-7.66, 7.976, 17.864], [-4.361, 3.222, 17.869], [-2.101, 6.371, 17.882], [-5.07, 8.497, 17.901], [-5.448, 11.098, 17.893], [-4.721, 5.836, 17.895], [-1.323, 1.11, 17.901], [0.536, 6.882, 17.889], [-7.291, 5.296, 17.92], [-5.823, 4.258, 20.069], [-2.834, 2.147, 20.046], [-8.834, 6.378, 20.062], [-3.581, 7.424, 20.116], [-0.588, 5.316, 20.04], [-6.578, 9.532, 20.071], [-3.209, 4.787, 20.047], [-0.202, 2.686, 20.054], [-6.201, 6.897, 20.046], [-0.964, 7.952, 20.028], [2.044, 5.836, 20.06], [-3.948, 10.059, 20.046], [-4.331, 3.209, 22.225], [-1.324, 1.103, 22.228], [-7.329, 5.325, 22.223], [-2.076, 6.378, 22.239], [0.924, 4.267, 22.233], [-5.078, 8.483, 22.242], [-4.701, 5.853, 22.252], [-1.702, 3.739, 22.245], [-7.703, 7.954, 22.255], [-2.453, 9.006, 22.242], [0.547, 6.903, 22.247], [-5.448, 11.12, 22.246], [-3.961, 10.074, 24.39], [-0.962, 7.957, 24.383], [2.066, 5.839, 24.436], [-6.21, 6.902, 24.442], [-3.204, 4.797, 24.407], [-0.205, 2.683, 24.44], [-5.838, 4.267, 24.41], [-2.832, 2.154, 24.426], [-8.821, 6.379, 24.441], [-3.581, 7.437, 24.455], [-0.576, 5.326, 24.425], [-6.578, 9.528, 24.418]]}, "structure_relaxed_in_r2scan": {"lattice_angstrom": [[4.501, 6.324, 0.0], [-9.002, 6.324, 0.0], [0.353, -3.886, 42.592]], "species": ["Ga", "Ga", "Ga", "Ga", "Ga", "Ga", "Ga", "Ga", "Ga", "Ga", "Ga", "Ga", "Ga", "Ti", "Ga", "Ti", "Ga", "Ti", "Ti", "Ga", "Ti", "Ti", "Ga", "Se", "Se", "Se", "Cd", "Cd", "Cd", "Se", "Te", "Te", "Cd", "Cd", "Te", "Cd", "Se", "Cd", "Se", "Cd", "Se", "Cd", "Cd", "Te", "Cd", "Te", "Cd", "Te", "Se", "Cd", "Se", "Cd", "Se", "Cd", "Cd", "Te", "Cd", "Te", "Cd", "Te", "Se", "Cd", "Se", "Cd", "Se", "Cd", "Cd", "Te", "Cd", "Te", "Cd", "Te", "Se", "Cd", "Se", "Cd", "Se", "Cd", "Cd", "Cd", "Te", "Te", "Te", "Cd", "Cd", "Se", "Cd", "Se", "Cd", "Se", "Cd", "Se", "Te", "Ga", "Te", "Te", "Ga", "Ga", "Ti", "Ti", "Ti", "Ti", "Ti", "Ga", "Ga", "Ti", "Ga", "Ga", "Ga", "Ga", "Ga", "Ga", "Ga", "Ga", "Ga", "Ga", "Ga", "Ga", "Ga", "Ti", "Ti", "Ti", "Ti", "Ti", "Ti", "Ga", "Ga", "Ga", "Ga", "Ga", "Ga", "Ga", "Ga", "Ga", "Ga", "Ga", "Ga", "Ga", "Ga", "Ga", "Ga", "Ga", "Ga", "Ti", "Ti", "Ti", "Ti", "Ti", "Ti", "Ga", "Ga", "Ga", "Ga", "Ga", "Ga"], "cartesian_positions_angstrom": [[-4.68, 7.068, -16.061], [-5.012, 9.671, -16.066], [-4.285, 4.452, -16.04], [-2.09, 7.655, -16.028], [0.575, 8.162, -15.995], [-7.311, 6.567, -16.01], [-1.301, 2.335, -15.941], [-2.417, 10.283, -15.991], [-1.671, 4.984, -15.938], [0.969, 5.517, -15.942], [3.615, 6.048, -15.931], [1.304, 2.854, -15.894], [-0.68, 6.752, -13.858], [-6.168, 7.832, -13.924], [2.683, 4.3, -13.939], [-0.899, 9.413, -13.88], [-2.712, 3.292, -13.762], [-3.376, 5.976, -13.858], [2.018, 6.927, -13.776], [-3.561, 8.671, -13.761], [-3.647, 11.464, -13.713], [-0.087, 4.118, -13.635], [0.137, 1.4, -13.574], [-5.711, 5.555, -12.982], [-1.988, 4.997, -11.98], [1.212, 5.57, -11.676], [-6.452, 9.345, -11.486], [0.596, 8.563, -11.521], [-2.17, 9.241, -11.319], [-4.225, 10.958, -11.121], [-2.192, 1.816, -9.181], [-6.835, 7.991, -9.025], [-4.577, 12.561, -9.081], [0.224, 6.224, -9.021], [-2.227, 7.713, -8.929], [-4.629, 6.526, -8.341], [-4.554, 4.6, -6.629], [-2.37, 9.55, -6.788], [-4.527, 11.12, -6.781], [2.249, 3.31, -6.723], [0.019, 4.768, -6.777], [-2.203, 3.241, -6.783], [-4.501, 6.213, -4.5], [-2.25, 7.905, -4.5], [-4.501, 12.537, -4.5], [-6.751, 7.905, -4.5], [0.0, 6.213, -4.5], [2.25, 7.905, -4.5], [-4.501, 4.744, -2.25], [-2.25, 9.598, -2.25], [-4.501, 11.068, -2.25], [2.25, 3.273, -2.25], [0.0, 4.744, -2.25], [-2.25, 3.273, -2.25], [-4.501, 6.213, 0.0], [-2.25, 7.905, 0.0], [-4.501, 12.537, 0.0], [-6.751, 7.905, 0.0], [0.0, 6.213, 0.0], [2.25, 7.905, 0.0], [-4.501, 4.744, 2.25], [-2.25, 9.598, 2.25], [-4.501, 11.068, 2.25], [2.25, 3.273, 2.25], [0.0, 4.744, 2.25], [-2.25, 3.273, 2.25], [-4.501, 6.213, 4.5], [-2.25, 7.905, 4.5], [-4.501, 12.537, 4.5], [-6.751, 7.905, 4.5], [0.0, 6.213, 4.5], [2.25, 7.905, 4.5], [-4.475, 4.668, 6.659], [-2.291, 9.609, 6.768], [-4.545, 11.084, 6.81], [2.231, 3.264, 6.777], [0.014, 4.77, 6.709], [-2.188, 3.245, 6.768], [-0.0, 6.448, 8.792], [-4.5, 6.154, 8.852], [-6.802, 7.772, 8.937], [-2.162, 1.648, 9.094], [-2.32, 7.99, 9.052], [-4.547, 12.392, 9.204], [-2.254, 3.851, 10.843], [0.239, 4.837, 10.893], [2.23, 3.068, 11.201], [-4.528, 5.035, 11.202], [-1.845, 9.49, 11.472], [-4.534, 10.855, 11.512], [0.693, 6.161, 13.226], [-1.688, 7.455, 13.194], [-7.591, 7.794, 13.489], [3.385, 5.399, 13.566], [-1.86, 3.672, 13.736], [-5.88, 4.329, 14.69], [-6.464, 9.534, 15.36], [-3.612, 7.446, 15.541], [-0.995, 8.01, 15.604], [-0.127, 2.668, 15.665], [2.093, 5.783, 15.753], [-3.369, 4.755, 15.761], [-6.167, 6.827, 15.763], [-2.845, 2.037, 15.664], [-0.561, 5.326, 15.745], [-3.864, 10.083, 15.829], [-8.814, 6.364, 15.77], [0.967, 4.248, 17.869], [-1.697, 3.709, 17.844], [-2.436, 9.004, 17.886], [-7.664, 7.971, 17.858], [-4.333, 3.198, 17.881], [-2.099, 6.373, 17.879], [-5.046, 8.482, 17.876], [-5.428, 11.088, 17.884], [-4.704, 5.845, 17.907], [-1.324, 1.089, 17.896], [0.543, 6.874, 17.912], [-7.302, 5.305, 17.922], [-5.81, 4.256, 20.087], [-2.824, 2.14, 20.059], [-8.817, 6.376, 20.082], [-3.559, 7.416, 20.079], [-0.561, 5.31, 20.064], [-6.576, 9.521, 20.064], [-3.185, 4.778, 20.038], [-0.194, 2.681, 20.057], [-6.189, 6.892, 20.056], [-0.945, 7.949, 20.042], [2.065, 5.827, 20.069], [-3.943, 10.056, 20.061], [-4.321, 3.198, 22.23], [-1.311, 1.097, 22.242], [-7.324, 5.312, 22.24], [-2.068, 6.362, 22.23], [0.928, 4.25, 22.24], [-5.077, 8.474, 22.235], [-4.698, 5.837, 22.262], [-1.69, 3.732, 22.258], [-7.694, 7.941, 22.268], [-2.449, 8.999, 22.258], [0.558, 6.889, 22.25], [-5.445, 11.113, 22.271], [-3.949, 10.058, 24.437], [-0.951, 7.945, 24.393], [2.076, 5.833, 24.451], [-6.205, 6.904, 24.44], [-3.192, 4.788, 24.419], [-0.181, 2.661, 24.446], [-5.832, 4.26, 24.42], [-2.812, 2.141, 24.414], [-8.809, 6.365, 24.466], [-3.575, 7.43, 24.425], [-0.562, 5.311, 24.406], [-6.567, 9.521, 24.424]]}}], "notes_on_the_results": {"notes": ["in cell 1 the two interfaces together are rich in the semiconductor's anions, as the search could choose among a face's endings and add atoms; a real contact with fewer to draw on could have another barrier", "at electron barriers under 0.14 eV the Fermi level is inside r²SCAN's own conduction band, whose electrons may hold the barrier up", "the search could add or remove atoms at the chemical potentials given, as if from a reservoir, and the interface energy includes what that gained; had the two crystals been their only source, with pure elements left over or the alloy's proportions shifted, the same cells would give 1.49 J/m², or less if those elements reacted in turn"]}, "run_times": ["structure search with the learned potential PET-MAD (155 atoms): 1,128 s on 16 vCPUs (AMD EPYC).", "r²SCAN relaxation in our DFT code (155 atoms): 464 s on 16 vCPUs (AMD EPYC).", "r²SCAN single point in our DFT code (155 atoms): 258 s on 60 vCPUs (AMD EPYC)."]}